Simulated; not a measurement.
{"formula": "Ba2ScNpS6", "space_group": "P2_1/c", "property": "Mössbauer parameters", "of": {"nucleus": "237Np"}, "method": {"name": "r²SCAN+rVV10", "program": "dft", "known_error": "In our tests its isomer shifts missed 6 measured ones by 6 mm/s on average, of a range of 92."}, "notes": ["The parameters are for atoms at rest. They are calculated with harder PAW data than usual. Velocities are for the γ ray of 59.54 keV. The coupling is eQVzz, for the ground level's tabulated quadrupole moment Q of +3886 mb (Stone, IAEA, INDC(NDS)-0833, 2021).", "The isomer shift is against NpAl₂, from the density at the nucleus by a straight line that is fitted to the measured shifts of 6 sites. So few sites, of which only one is in a metal, make the known error itself unsure. The one of Np(VI) was missed by 16 mm/s when it was left out of the fit. We haven't compared this nucleus's calculated couplings with measured ones.", "Spin–orbit coupling is left out, which can move the gradients at and beside Np. In our tests it moved some heavy elements' by next to nothing, and Bi's in Bi₂Se₃ by over half.", "The gradients are those of the magnetic state, whose order, uneven filling of the orbitals or slight distortion can give a site a gradient or an asymmetry that the structure's symmetry forbids.", "The remaining notes are on the crystal's structure and ground state.", "A partly filled 5f shell has several states in r²SCAN, and a calculation can end in one that is up to 0.1 eV per atom above the lowest, with another gap and another ranking of the magnetic orders.", "The ground state's moments on neptunium are the spins alone, without the orbital moments that spin–orbit coupling brings. The real moments on neptunium, and their order, may be quite different, or they may vanish.", "r²SCAN puts the filled 5f levels of neptunium too high and the empty ones too low, so the real gap may be much wider than r²SCAN's.", "With spin–orbit coupling a gap in r²SCAN+rVV10 is usually too narrow, so it needn't be nearer the real one than the gap without.", "r²SCAN+rVV10 can choose the wrong magnetic order, or give one to a crystal that really has none."], "caution": "The crystal's structure or ground state is in some doubt; see the notes after the results.", "structure": {"cell": {"a": 7.073, "b": 7.186, "c": 12.305, "beta": 124.97}, "sites": [["Ba", "4e", 0.238, 0.0479, 0.7492], ["Sc", "2a", 0, 0, 0], ["Np", "2d", 0.5, 0, 0.5], ["S", "4e", 0.1739, 0.212, 0.4652], ["S", "4e", 0.2534, 0.7092, 0.4645], ["S", "4e", 0.3162, 0.0066, 0.2479]], "relaxed_in": "r²SCAN+rVV10", "starting_structure": "a calculated one from the Alexandria database"}, "values": {"sites": {"Np": {"isomer_shift_mm_per_s": -22, "quadrupole_coupling_mm_per_s": null}}}, "ground_state": {"method": "r²SCAN+rVV10", "program": "dft", "energy_above_hull_meV_per_atom": 41, "magnetic_order": "antiferromagnetic"}, "notes_on_the_results": {"notes": ["At Np the calculation gives a quadrupole coupling eQVzz of +13.60 mm/s, from Vzz = +6.95 at 55° to its shortest bond (to S) and η = 0.48, with Vzz in 10²¹ V/m².", "No quadrupole coupling is given as a value, since the f shell may be partly filled, and this calculation can't be relied on for which of its orbitals are filled.", "No hyperfine field is given, since at Np it usually comes mostly from the 5f electrons' orbital moment, which needs spin–orbit coupling.", "The remaining notes are on the crystal's structure and ground state.", "The ground state's band edges weren't searched for again with spin–orbit coupling, so its gap with that may be too wide."]}, "run_times": {"this_property": ["r²SCAN+rVV10 single point with electric field gradients (40 atoms, 48 k-points, spin-polarised, 800 eV cutoff): 4.3 min on 32 vCPUs (AMD EPYC)."]}}